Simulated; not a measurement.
{"formula": "RbCaPbF7", "space_group": "Cmcm", "property": "refractive index and optical absorption", "method": {"name": "r²SCAN by independent particles, moved to HSE06's gap, without excitons, local fields, phonons or spin–orbit coupling", "program": "dft", "known_error": "In our tests on 54 crystals with direct gaps over 1.2 eV, it missed the refractive index measured below the gap by 3% on average, while Abbe numbers were about a quarter too high, and absorption near the edge was often only half the measured."}, "notes": ["If p, d or f levels of Pb form a band edge, spin–orbit coupling mixes them, which can brighten a weak or forbidden transition, though not one that parity forbids, and can shrink the spread between polarisations.", "The onsets rest on HSE06's gap, which is too narrow in such halides, and leave out excitons, which lower a real edge and so take back part of that error. In our tests on five, that gap lay from 1.5 eV under the measured edge of absorption to 0.3 above it.", "The remaining notes are on the crystal's structure and ground state.", "The gap of a halide in r²SCAN is typically 25 to 35% too narrow, by our tests."], "values": {"refractive_index_at_long_wavelengths": 1.49, "electronic_permittivity": 2.23, "refractive_index_at_589_nm": 1.51, "refractive_index_at_589_nm_by_polarisation": {"along a": 1.52, "along b": 1.51, "along c": 1.49}, "birefringence_at_long_wavelengths": 0.027, "birefringence_at_589_nm": 0.032, "abbe_number": 50, "onset_of_direct_absorption_at_1_per_μm_eV": 5.38, "onset_above_band_gap_eV": 0.23, "onset_of_direct_absorption_at_10_per_μm_eV": 5.78, "direct_absorption_at_589_nm_per_μm": 0, "efficiency_of_an_ideal_solar_cell_0.5_μm_thick_by_direct_absorption_percent": 0.0}, "structure": {"cell": {"a": 6.943, "b": 11.219, "c": 8.642}, "sites": [["Rb", "4a", 0, 0, 0], ["Ca", "4c", 0, 0.3103, 0.25], ["Pb", "4c", 0, 0.6974, 0.25], ["F", "4c", 0, 0.5104, 0.25], ["F", "8f", 0, 0.2919, 0.5093], ["F", "8g", 0.1789, 0.8547, 0.25], ["F", "8g", 0.2015, 0.1441, 0.25]], "relaxed_in": "r²SCAN", "starting_structure": "a guess, made by putting other elements into another crystal's structure, and relaxing or resizing it with learned potentials"}, "ground_state": {"method": "r²SCAN", "program": "dft", "energy_above_hull_meV_per_atom": 0, "magnetic_order": "none"}, "notes_on_the_results": {"notes": ["Every transition is moved up by 1.39 eV, which makes the least direct gap 5.21 eV, as in HSE06. The band gap in HSE06 is 5.14 eV, and without phonons nothing is absorbed between the two.", "The transition across r²SCAN's least direct gap, at Γ, is weak: its Kane energy 2|p|²/m is 0.17 eV, as a mean over polarisations (0.52 along a, 0.00 along b and 0.00 along c). That is summed over the 2 transitions within about 0.03 eV of the lowest. The first transition at that point whose mean Kane energy is 1 eV or more lies 2.53 eV higher.", "Some polarisation reaches 1 per μm at 5.24 eV, and at 6.01 eV all of them do, a spread of 0.77 eV. By axis, it is first reached at 5.24 eV along a, 5.44 eV along b and 6.01 eV along c.", "Up to 12 eV, the mean ε₂, smoothed by 0.1 eV, has peaks of 0.90 at 6.1 eV, 1.0 at 6.9 eV, 3.3 at 8.7 eV and 0.93 at 11.5 eV."]}, "run_times": {"this_property": ["HSE06 single point with band energies (20 atoms, 3×3×3 k-mesh, bands at 5 k-points): 30 s on 16 vCPUs (Intel Xeon).", "r²SCAN single point with independent-particle optics (20 atoms, 48 k-points, 24-point k-mesh for the optics, 160 bands, k·p interpolation between the k-points): 96 s on 4 vCPUs (Intel Xeon).", "r²SCAN single point with independent-particle optics (20 atoms, 48 k-points, 1 k-point for the optics, 48 empty bands): 35 s on 4 vCPUs (Intel Xeon).", "Together these used 17 vCPU-minutes."]}}